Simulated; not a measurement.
{"formula": "Fe5B2P", "space_group": "I4/mcm", "property": "magnetic moments under pressure", "method": {"name": "r²SCAN, from cells of slightly less and more volume with the shape and atoms relaxed, at 0 K", "program": "dft", "known_error": "In our tests of r²SCAN on three strongly magnetic metals, the net moment's fall with pressure was within 12% of the measured one in two of them, but three times too small in YFe₂, and in 29 crystals whose d ln m/d ln V was 1 or more, another meta-GGA found no magnetic order in half, and typically differed by a factor of two in the rest."}, "notes": ["The remaining notes are on the crystal's structure and ground state.", "r²SCAN can give a metal moments that are too large, or that the real one lacks, and can choose the wrong order."], "structure": {"cell": {"a": 5.491, "c": 10.279}, "sites": [["Fe", "4c", 0, 0, 0], ["Fe", "16l", 0.1705, 0.6705, 0.1389], ["B", "8h", 0.3837, 0.8837, 0], ["P", "4a", 0, 0, 0.25]], "relaxed_in": "r²SCAN", "starting_structure": "a measured one from the Crystallography Open Database"}, "values": {"log_moment_slope_with_log_volume": 0.96, "hydrostatic_bulk_modulus_GPa": 205}, "ground_state": {"method": "r²SCAN", "program": "dft", "energy_above_hull_meV_per_atom": 0, "magnetic_order": "ferromagnetic"}, "notes_on_the_results": {"notes": ["With 2% less and more volume (steps of 0.02 in ln V), and the shape and atoms relaxed, in the same magnetic order, the pressure changes by +4.12 and −4.07 GPa, which is a bulk modulus of 205 GPa. Each 1% of volume changes a by 0.31% and c by 0.38%.", "The integral of the spin density's size, which is 1.57 μB per atom, changes by −2.25% when squeezed and by +1.59% when stretched, so d ln m/d ln V is 0.96. The net moment changes by −0.254 and +0.154 μB per formula unit."]}, "run_times": {"this_property": ["r²SCAN relaxation in a fixed cell, 5 runs (16 atoms, 600 k-points, spin-polarised): from 21 s (2 steps) to 35 s (4 steps) on 16 vCPUs (AMD EPYC), summing to 2.5 min."]}}